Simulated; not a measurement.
{"material": "amorphous SiO₂/largely crystalline HfO₂ with an oxide layer of 75% Zr and 25% Ge", "family": "dipole layers between amorphous silica and largely crystalline hafnia", "design": {"dopant": "Zr", "codopant": "Ge", "share": 25}, "added_cations_1e14_per_cm2": {"Ge": 1.81, "Zr": 5.44}, "method": "Learned potentials made this structure. NEP89 quenched the two films, and PET-MAD relaxed them, and then, with every mass set to 25 u, melted the middle of the stack at 5000 K, held it at 3200 K for 4.5 ps, cooled it to 1400 K in 9 ps and then to 100 K, and relaxed it. r²SCAN at 500 eV (PAW, Γ point, dipole correction) then relaxed it for up to 12 steps, towards 0.12 eV/Å. Atoms tagged 0 stayed where the potentials put them, and those tagged 2 moved as one body. The undoped stacks' and crystalline oxides' values were calculated beforehand in the DFT code, with the same PAW files. A threshold shift is the vacuum step of a blank, which is the same stack with a layer of HfO₂, less this stack's.", "check_against_measurements": "This method missed its check: for six elements, differences between mean shifts were 0.32 V off, where 0.25 was allowed and predicting no change gives 0.44. That supports a large change's direction, and not its size. The other quantities are unchecked. No measured shift was compared for Ge. No measured shift was compared for Zr.", "limits": "There is no silicon channel, gate metal or fixed charge, and the layer was put at the interface by hand. The potentials have no explicit long-range electrostatics. PET-MAD's energies favour large dipoles more than r²SCAN's do, so it probably exaggerates differences between layers. The slab's free faces can set its gap. The melt's height is fixed by an assumed volume for each oxide, which the added thickness mostly repeats.", "note": "This is one small glass. Its step scatters from glass to glass by 0.6 to 1.2 V, depending on the layer, so only the mean of many is a prediction. A state's shares are as the DFT code divides it among the atoms, and another division would give other shares.", "zero_of_the_shifts": "The blank only adds HfO₂ to HfO₂, which should shift nothing, yet its vacuum step lies 0.26 ± 0.05 V from that of the stack with no layer, for an unknown cause. So the zero of these shifts is unsure by about that much, and those from the blank were mostly more negative than the measured ones. This layer's mean shift is negative from the blank and positive from the stack with no layer, so the calculation doesn't show which way it moves a threshold.", "threshold_shift_of_all_cells_V": {"mean": -0.097, "standard_error": 0.07, "cells": 127, "mean_from_the_stack_with_no_layer": 0.168}, "r2SCAN": {"vacuum_step_hafnia_less_silica_eV": -0.897, "slab_gap_eV": 3.894, "highest_filled_state_shares": {"O": 0.95, "Si": 0.0, "Hf": 0.05, "Zr": 0.0, "Ge": 0.0}, "lowest_empty_state_shares": {"O": 0.47, "Si": 0.0, "Hf": 0.52, "Zr": 0.0, "Ge": 0.0}, "threshold_shift_V": -0.778, "largest_force_left_eV_per_angstrom": 0.361, "dopants": {"Ge": {"effective_coordination_number": 3.92, "oxygen_bond_angstrom": 1.754, "share_of_its_oxygens_on_Si": 0.62, "share_of_its_oxygens_on_Hf": 0.12}, "Zr": {"effective_coordination_number": 5.04, "oxygen_bond_angstrom": 2.082, "share_of_its_oxygens_on_Si": 0.39, "share_of_its_oxygens_on_Hf": 0.57}}, "Si_O_Si_bridges": 39, "oxygens_on_one_Si": 18, "O_O_bonds": 0}, "structure_from_the_learned_potentials": {"cell_angstrom": [10.5, 10.5, 29.0], "elements": "O O O Si O O O Si Si Si O O O O Si O O O O O O O O O O Si Si O O O Si Si O Si O O Si O O O Si Si Si O Si O O Si O O O O O O O O Si O Si O O Si Si O Si O Si Si O Si O O O Hf O O Hf O O Hf O O O Hf O O Hf Hf Hf O O Hf Hf O O O Hf Hf O O O O O O O Hf O Hf Hf Hf O O O O O O O Hf O O Hf O O Hf O Hf O O O Hf Hf O Hf O O O O O O O O Hf Hf O O O Zr Zr O Zr Zr O O O O O O O Zr Ge O O Ge Zr O O O O", "tags": "100111011010110110000010100110101110001000001010011100100010110000110111221221111112122221112211212222122111121212221111221121111111212112222121111111111111111111111111", "positions_angstrom": [[9.864, 1.587, 13.219], [8.244, 7.063, 5.037], [1.873, 1.411, 6.856], [1.872, 4.403, 10.675], [7.569, 0.818, 12.201], [1.988, 5.915, 10.031], [1.326, 9.439, 7.125], [6.498, 4.944, 10.408], [9.984, 2.77, 9.46], [7.905, 9.722, 8.332], [6.864, 1.976, 17.358], [9.821, 8.393, 6.315], [1.868, 0.941, 11.504], [3.352, 3.816, 10.428], [4.308, 3.884, 6.245], [3.937, 9.756, 11.75], [5.002, 1.515, 13.328], [9.495, 9.501, 8.662], [7.973, 9.884, 5.121], [5.726, 4.216, 5.522], [7.394, 2.097, 5.389], [3.8, 10.243, 7.35], [6.506, 5.906, 13.705], [7.485, 3.846, 7.438], [7.233, 5.739, 9.19], [7.238, 3.66, 5.825], [0.405, 1.994, 6.605], [0.907, 3.252, 10.065], [8.311, 3.763, 15.982], [1.698, 5.361, 7.592], [5.115, 5.718, 12.751], [2.68, 9.256, 7.973], [5.795, 3.571, 9.886], [2.415, 9.969, 11.121], [9.113, 1.711, 10.285], [7.784, 0.582, 7.451], [1.443, 4.853, 6.061], [3.001, 4.612, 5.551], [2.924, 2.858, 14.269], [8.394, 4.509, 5.047], [8.338, 4.94, 8.296], [3.43, 1.327, 7.246], [1.965, 6.646, 8.531], [0.536, 7.417, 8.588], [8.406, 0.364, 10.874], [4.382, 4.26, 7.849], [9.269, 4.209, 9.353], [0.031, 8.687, 7.718], [7.431, 8.528, 7.294], [2.423, 9.659, 9.533], [1.553, 8.8, 11.919], [4.744, 6.947, 16.171], [0.649, 3.451, 5.968], [0.347, 5.81, 5.258], [7.37, 10.118, 9.815], [4.195, 2.248, 6.158], [9.213, 5.822, 5.573], [9.158, 5.789, 7.2], [0.568, 5.185, 13.524], [9.852, 1.128, 5.725], [8.69, 9.766, 13.977], [4.504, 2.938, 13.96], [8.248, 0.815, 5.897], [3.086, 7.684, 7.912], [8.273, 8.459, 5.878], [10.147, 2.132, 8.001], [8.448, 0.847, 13.581], [4.329, 3.36, 9.216], [3.798, 1.894, 8.718], [8.09, 2.188, 16.267], [9.327, 7.005, 15.27], [5.457, 5.95, 11.176], [9.342, 1.076, 21.688], [5.418, 9.913, 22.388], [7.662, 1.528, 14.817], [4.144, 2.77, 23.586], [5.617, 6.233, 22.076], [0.469, 9.82, 19.701], [9.673, 7.992, 21.145], [4.261, 4.198, 19.387], [9.362, 1.408, 16.835], [0.714, 6.392, 19.922], [0.12, 9.456, 17.209], [3.038, 7.796, 23.332], [8.652, 7.858, 18.252], [1.25, 4.446, 21.893], [5.511, 2.7, 22.046], [7.972, 1.033, 23.224], [0.58, 6.442, 21.876], [5.949, 7.871, 18.218], [5.449, 2.514, 19.859], [6.569, 0.752, 19.456], [2.798, 4.449, 23.195], [3.599, 9.751, 23.781], [9.32, 4.052, 21.424], [5.732, 9.579, 20.372], [0.179, 2.644, 22.152], [4.574, 8.088, 19.617], [6.217, 8.182, 22.877], [7.066, 6.021, 23.573], [4.004, 4.353, 21.55], [6.532, 4.419, 21.669], [5.344, 10.463, 18.003], [8.932, 9.554, 23.186], [1.343, 8.391, 22.423], [1.935, 3.197, 16.357], [7.133, 9.223, 16.06], [2.597, 6.645, 16.974], [5.296, 8.936, 16.4], [8.193, 7.655, 22.747], [7.444, 6.074, 16.719], [9.34, 2.703, 23.705], [0.487, 9.192, 14.547], [1.667, 2.779, 23.758], [1.768, 6.204, 23.637], [1.322, 0.787, 22.217], [2.997, 7.976, 18.453], [7.254, 6.401, 18.863], [5.737, 4.803, 18.068], [7.342, 6.918, 20.923], [10.429, 9.883, 21.624], [4.071, 7.823, 21.674], [9.032, 5.212, 18.608], [4.915, 1.659, 16.911], [6.355, 0.09, 23.963], [9.438, 5.344, 16.532], [3.903, 0.187, 16.023], [0.365, 2.452, 19.868], [2.402, 4.743, 19.004], [0.365, 4.405, 19.349], [10.344, 0.947, 18.529], [0.796, 4.549, 14.992], [8.104, 4.347, 23.071], [0.617, 6.648, 17.323], [6.635, 0.972, 21.659], [5.059, 6.154, 19.975], [0.359, 3.859, 17.398], [6.865, 2.786, 23.554], [9.496, 6.079, 23.083], [4.021, 0.974, 21.71], [4.223, 6.061, 23.595], [10.467, 7.988, 18.856], [2.897, 1.169, 23.356], [1.613, 1.199, 17.495], [7.575, 4.564, 11.556], [1.408, 4.322, 12.306], [9.092, 8.81, 15.885], [10.04, 8.586, 12.784], [8.445, 0.475, 19.2], [1.318, 1.852, 13.209], [2.606, 8.088, 13.658], [8.628, 7.266, 12.256], [9.476, 4.883, 13.345], [3.17, 4.891, 16.268], [3.642, 2.83, 17.738], [2.552, 10.454, 13.853], [9.562, 9.85, 11.366], [4.805, 9.027, 14.226], [5.759, 5.239, 16.148], [4.287, 10.443, 13.368], [2.536, 8.201, 15.683], [4.808, 4.139, 12.956], [8.078, 5.726, 12.765], [1.726, 10.313, 15.958], [3.868, 6.609, 13.194], [5.282, 3.173, 15.384], [1.101, 1.599, 15.188], [0.974, 6.749, 13.344]]}, "structure_after_r2SCAN": {"cell_angstrom": [10.5, 10.5, 29.0], "elements": "O O O Si O O O Si Si Si O O O O Si O O O O O O O O O O Si Si O O O Si Si O Si O O Si O O O Si Si Si O Si O O Si O O O O O O O O Si O Si O O Si Si O Si O Si Si O Si O O O Hf O O Hf O O Hf O O O Hf O O Hf Hf Hf O O Hf Hf O O O Hf Hf O O O O O O O Hf O Hf Hf Hf O O O O O O O Hf O O Hf O O Hf O Hf O O O Hf Hf O Hf O O O O O O O O Hf Hf O O O Zr Zr O Zr Zr O O O O O O O Zr Ge O O Ge Zr O O O O", "tags": "100111011010110110000010100110101110001000001010011100100010110000110111221221111112122221112211212222122111121212221111221121111111212112222121111111111111111111111111", "positions_angstrom": [[10.049, 1.646, 13.1], [8.244, 7.063, 5.037], [1.873, 1.411, 6.856], [1.912, 4.395, 10.642], [7.712, 0.772, 12.227], [2.008, 5.914, 10.024], [1.326, 9.439, 7.125], [6.533, 4.961, 10.399], [10.0, 2.77, 9.459], [7.905, 9.722, 8.332], [7.152, 1.991, 17.292], [9.821, 8.393, 6.315], [2.001, 0.96, 11.453], [3.393, 3.82, 10.414], [4.308, 3.884, 6.245], [4.137, 9.87, 11.6], [5.191, 1.551, 13.233], [9.495, 9.501, 8.662], [7.973, 9.884, 5.121], [5.726, 4.216, 5.522], [7.394, 2.097, 5.389], [3.8, 10.243, 7.35], [6.65, 5.929, 13.68], [7.485, 3.846, 7.438], [7.243, 5.761, 9.169], [7.238, 3.66, 5.825], [0.405, 1.994, 6.605], [0.933, 3.262, 10.037], [8.499, 3.884, 15.937], [1.698, 5.361, 7.592], [5.22, 5.747, 12.749], [2.68, 9.256, 7.973], [5.832, 3.582, 9.876], [2.567, 9.988, 11.101], [9.15, 1.697, 10.276], [7.784, 0.582, 7.451], [1.443, 4.853, 6.061], [3.001, 4.612, 5.551], [3.132, 2.88, 14.216], [8.394, 4.509, 5.047], [8.338, 4.94, 8.296], [3.43, 1.327, 7.246], [1.965, 6.646, 8.531], [0.536, 7.417, 8.588], [8.494, 0.325, 10.868], [4.382, 4.26, 7.849], [9.273, 4.204, 9.345], [0.031, 8.687, 7.718], [7.431, 8.528, 7.294], [2.448, 9.659, 9.522], [1.742, 8.816, 11.914], [5.048, 6.967, 16.157], [0.649, 3.451, 5.968], [0.347, 5.81, 5.258], [7.408, 10.11, 9.829], [4.195, 2.248, 6.158], [9.213, 5.822, 5.573], [9.158, 5.789, 7.2], [0.681, 5.193, 13.465], [9.852, 1.128, 5.725], [9.01, 9.831, 13.978], [4.72, 2.946, 13.923], [8.248, 0.815, 5.897], [3.086, 7.684, 7.912], [8.273, 8.459, 5.878], [10.147, 2.132, 8.001], [8.677, 0.882, 13.542], [4.365, 3.351, 9.21], [3.798, 1.894, 8.718], [8.364, 2.291, 16.202], [9.604, 7.08, 15.167], [5.524, 5.99, 11.169], [9.888, 1.276, 21.54], [5.965, 10.112, 22.241], [7.934, 1.601, 14.776], [4.691, 2.97, 23.438], [6.164, 6.433, 21.928], [0.931, 10.015, 19.552], [10.199, 8.202, 21.003], [4.678, 4.368, 19.256], [9.697, 1.632, 16.789], [1.058, 6.525, 19.775], [0.412, 9.608, 17.105], [3.584, 7.995, 23.184], [9.042, 7.988, 18.07], [1.796, 4.646, 21.745], [6.058, 2.9, 21.898], [8.518, 1.233, 23.076], [1.127, 6.642, 21.728], [6.34, 8.019, 18.065], [5.907, 2.68, 19.717], [6.997, 0.898, 19.305], [3.344, 4.649, 23.047], [4.145, 9.95, 23.633], [9.874, 4.273, 21.21], [6.285, 9.727, 20.26], [0.726, 2.844, 22.005], [5.015, 8.334, 19.47], [6.764, 8.381, 22.73], [7.613, 6.22, 23.425], [4.55, 4.553, 21.402], [7.079, 4.618, 21.521], [5.585, 10.529, 17.984], [9.478, 9.754, 23.038], [1.89, 8.59, 22.275], [2.189, 3.26, 16.229], [7.373, 9.317, 15.963], [2.95, 6.577, 17.11], [5.527, 9.015, 16.274], [8.739, 7.854, 22.599], [7.767, 6.216, 16.612], [9.887, 2.903, 23.558], [0.804, 9.126, 14.476], [2.213, 2.979, 23.61], [2.315, 6.404, 23.489], [1.868, 0.987, 22.07], [3.394, 8.165, 18.399], [7.563, 6.534, 18.734], [6.095, 4.896, 17.933], [7.88, 7.098, 20.779], [10.976, 10.083, 21.476], [4.618, 8.023, 21.526], [9.326, 5.3, 18.505], [5.149, 1.745, 16.928], [6.902, 0.29, 23.816], [9.768, 5.429, 16.416], [4.203, 0.321, 15.928], [0.861, 2.635, 19.756], [2.941, 5.232, 18.745], [0.585, 4.598, 19.279], [10.736, 1.15, 18.435], [0.892, 4.543, 14.929], [8.65, 4.546, 22.923], [0.938, 6.756, 17.223], [7.181, 1.172, 21.511], [5.588, 6.365, 19.834], [0.7, 3.984, 17.362], [7.412, 2.985, 23.406], [10.043, 6.279, 22.935], [4.568, 1.174, 21.562], [4.769, 6.261, 23.447], [10.836, 8.173, 18.741], [3.444, 1.369, 23.209], [1.978, 1.316, 17.355], [7.649, 4.595, 11.516], [1.504, 4.292, 12.277], [9.332, 8.849, 15.885], [10.236, 8.581, 12.75], [8.875, 0.596, 19.111], [1.501, 1.903, 13.134], [2.717, 8.1, 13.752], [8.76, 7.302, 12.216], [9.59, 4.897, 13.276], [3.348, 4.951, 16.053], [3.901, 2.988, 17.727], [2.805, 10.455, 13.785], [9.674, 9.823, 11.326], [5.077, 9.071, 14.128], [6.133, 5.331, 15.989], [4.521, 10.451, 13.242], [2.879, 8.304, 15.728], [4.987, 4.158, 12.914], [8.205, 5.76, 12.694], [2.034, 10.365, 15.875], [4.0, 6.62, 13.253], [5.511, 3.196, 15.338], [1.286, 1.598, 15.078], [1.119, 6.736, 13.273]]}, "run_times": ["melt and quench of 2 cells with the learned potential PET-MAD, 64 runs (168 atoms): 2,061 to 4,903 s each on 4 vCPUs (AMD EPYC, Intel Xeon).", "r²SCAN relaxation, 128 runs (168 atoms): 101 to 600 s each on 16 vCPUs (AMD EPYC, Intel Xeon).", "HSE06 single point, 4 runs (168 atoms): 434 to 776 s each on 16 vCPUs (AMD EPYC, Intel Xeon)."]}